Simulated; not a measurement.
{"formula": "FrAgPaS3", "space_group": "Cmcm", "property": "magnetic ground state among collinear orders", "method": {"name": "r²SCAN+rVV10", "program": "dft", "known_error": "On compounds of Ce, Yb and the actinides in our tests, it told rightly whether a magnet has a net moment or is an antiferromagnet in 29 of 41, and gave moments to 30 of 43 that have no magnetic order."}, "notes": ["The moments are spins alone, and a site's is that within a sphere whose radius is about 0.4 of its atom's shortest bond.", "The values with spin–orbit coupling rest on a further run, with no atom moved and the spins started along c. All the others leave it out.", "Nearly all the compounds of Fr from which the hull is built are copies of like elements' compounds, so a missing competing phase is likelier than usual.", "Few compounds of Pa have been made, so a missing competing phase is likelier than usual.", "A partly filled 5f shell has several states in r²SCAN, and a calculation can end in one that is up to 0.1 eV per atom above the lowest, with another gap and another ranking of the magnetic orders.", "The moments on protactinium are the spins alone, without the orbital moment, which opposes the spin and is usually as large or larger. The real moments on protactinium, and their order, may be quite different, or they may vanish.", "The fillings of the 5f orbitals in these states weren't compared, so some of the difference between them may not be a coupling of the spins.", "r²SCAN puts the filled 5f levels of protactinium too high and the empty ones too low, so the real gap may be much wider than r²SCAN's.", "With spin–orbit coupling a gap in r²SCAN+rVV10 is usually too narrow, so it needn't be nearer the real one than the gap without."], "caution": "Some of these results are doubtful; see the notes after them.", "values": {"magnetic_order": "antiferromagnetic", "kind_of_order_is_decided_in_this_method": true, "net_moment_μB_per_formula_unit": 0.0, "site_moments_μB": {"Pa": [0.95, -0.95]}, "with_spin_orbit": {"sizes_of_spin_moments_μB": {"Pa": 0.86}}, "without_it_on_the_same_k_points": {"sizes_of_spin_moments_μB": {"Pa": 0.95}}, "list_of_orders": [{"order": "the ground state's order (spins opposed in all of the Pa–Pa pairs at 4.08 Å, all at 5.28 Å and half at 8.06 Å)", "energy_meV_per_magnetic_atom": -119}, {"order": "spins opposed in all of the Pa–Pa pairs at 4.08 Å, half at 5.28 Å and half at 8.06 Å", "energy_meV_per_magnetic_atom": -119}, {"order": "spins opposed in all of the Pa–Pa pairs at 4.08 Å, none at 5.28 Å and half at 8.06 Å", "energy_meV_per_magnetic_atom": -118}, {"order": "spins opposed in none of the Pa–Pa pairs at 4.08 Å, none at 5.28 Å and all at 8.06 Å", "energy_meV_per_magnetic_atom": -0.1}, {"order": "parallel spins", "energy_meV_per_magnetic_atom": 0}]}, "structure": {"cell": {"a": 4.162, "b": 15.401, "c": 10.63}, "sites": [["Fr", "4c", 0, 0.2589, 0.25], ["Ag", "4c", 0, 0.5443, 0.25], ["Pa", "4a", 0, 0, 0], ["S", "4c", 0, 0.9469, 0.25], ["S", "8f", 0, 0.3842, 0.5393]], "relaxed_in": "r²SCAN+rVV10", "starting_structure": "a guess, made by putting other elements into another crystal's structure, with its cell estimated from like compounds, by learned potentials and a fit to DFT's volumes"}, "ground_state": {"method": "r²SCAN+rVV10", "program": "dft", "energy_above_hull_meV_per_atom": 48}, "notes_on_the_results": {"notes": ["By their coarse meshes of k-points, the list's energies can be several meV off.", "Spins are opposed in all of the Pa–Pa pairs at 4.16 Å and in all at 5.31 Å. The spins form alternating (112) layers, 3.2 Å apart. The pairs that S bridges at over 140° are Pa–S–Pa at 5.31 Å (146°), all opposed.", "This is the lowest state found from ten collinear starts. The list's distances and energies, per Pa, are from rougher runs with fewer k-points, on the structure relaxed from parallel spins. With the two compared states relaxed and with the full k-points, this state lies 138 meV per Pa below parallel spins. The list leaves out further states, from +7.9 up. In the list, the states at −0.1 and 0 are metals.", "The ground state's band edges weren't searched for again with spin–orbit coupling, so its gap with that may be too wide."]}}